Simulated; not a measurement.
{"material": "amorphous Sr₀.₈Al₀.₂O₀.₆₇N₀.₂₉ on 4H-SiC", "family": "amorphous insulators on GaN and silicon carbide", "design": {"channel": "4H-SiC", "host": "Sr", "guest": "Al", "share": 0.2, "nitrogen": 0.3}, "what": "one cell of amorphous Sr₀.₈Al₀.₂O₀.₆₇N₀.₂₉", "formula": "Al11Sr44N15O38", "method": "Quenched from the melt with the learned potential PET-MAD, which also gave the vibrations, and relaxed with its cell in r²SCAN (our DFT code). The gap with vibrations is from one snapshot, so its difference from the gap at rest is noisy. A gap is at Γ. It passes over one filled level for every 20 anions, and up to as many empty ones that are spread over fewer than ten atoms. The optical permittivity is from r²SCAN in VASP.", "check_against_measurements": {"summary": "Barriers for holes were compared with 18 photoemission values from three groups, mostly of simple oxides on GaN. A change of insulator within one group's values was 0.63 eV off, against 1.03 eV for predicting no change, but among the metal oxides alone it was hardly better than predicting no change. Barriers for electrons failed the same check (1.6 eV off, no better than no change), and oxynitrides, the interface's own dipole and the other properties are unchecked.", "properties": {"barrier for holes": {"bar": "missed, with an error in a change of 0.63 eV, where 0.5 was allowed and predicting no change gives 1.03", "least_change_taken_as_resolved": "0.65 eV"}}, "failed": {"barrier for electrons": "an error in a change of 1.63 eV, against a bar of 0.50 and 1.60 for predicting no change"}}, "known_limit": "Against 12 measured cases on GaN and SiC, ten of this method's conduction edges were within about 0.8 eV, as often high as low. MgO's was about 3 eV too low, and that of an oxide of Al and Ti 1.5 eV too high. So a change in the barrier for electrons between insulators was no better than predicting none.", "caveats": ["By our own rule, a cell is partly crystallised if its cations' strongest Bragg peak is over half a perfect crystal's. Glassy ones have 0.15 to 0.4 of it, and some lie between.", "The hybrid's gaps of these glasses can miss those of real films by about 2 eV either way. Silica's is 9.9 eV against a measured 8.9 (Afanas'ev and Stesmans, 2000), and MgO's barriers on GaN are 2.3 eV for holes and 0.1 for electrons, against a measured 1.2 and 2.8 (Supardan and colleagues, 2019)."], "quench_ps": 13.8, "partly_crystallised": false, "gap_ev": {"r2scan": 1.721, "hse06": 2.417, "dielectric_dependent_pbe0": 3.199, "dielectric_dependent_pbe0_with_vibrations": 2.998}, "cations": {"Al": {"anions_around": 3.727, "median_bond_angstrom": 1.814}, "Sr": {"anions_around": 5.182, "median_bond_angstrom": 2.543}}, "largest_force_left_ev_angstrom": 0.68, "structure_from_learned_potential": {"lattice_angstrom": [[12.592, 0.0, 0.0], [0.0, 12.592, 0.0], [0.0, 0.0, 12.592]], "sites_fractional": [["N", 0.9662, 0.188, 0.5841], ["O", 0.463, 0.5842, 0.5221], ["Al", 0.6223, 0.6873, 0.1885], ["O", 0.7326, 0.5165, 0.5647], ["O", 0.4983, 0.2908, 0.3761], ["Sr", 0.4014, 0.758, 0.9901], ["O", 0.8824, 0.4374, 0.9527], ["Sr", 0.7367, 0.9051, 0.6048], ["N", 0.0588, 0.036, 0.7844], ["Sr", 0.1896, 0.0191, 0.2792], ["N", 0.342, 0.9155, 0.3845], ["Sr", 0.1054, 0.4609, 0.5684], ["O", 0.1428, 0.1071, 0.0986], ["Sr", 0.1073, 0.7652, 0.7216], ["Sr", 0.8559, 0.414, 0.4715], ["Sr", 0.7356, 0.8474, 0.3598], ["Sr", 0.4851, 0.3715, 0.5649], ["Sr", 0.4513, 0.0835, 0.3965], ["Sr", 0.2459, 0.781, 0.24], ["O", 0.002, 0.6656, 0.8659], ["Sr", 0.3794, 0.5711, 0.2575], ["Sr", 0.0662, 0.4937, 0.2976], ["Sr", 0.36, 0.5327, 0.732], ["Sr", 0.8562, 0.6729, 0.5736], ["Sr", 0.5053, 0.0482, 0.8444], ["Al", 0.3885, 0.2915, 0.2863], ["N", 0.7505, 0.6816, 0.2537], ["Sr", 0.679, 0.1682, 0.7227], ["Sr", 0.1461, 0.2794, 0.1778], ["N", 0.9504, 0.3111, 0.1544], ["Sr", 0.156, 0.9289, 0.0153], ["Sr", 0.6717, 0.0656, 0.0707], ["Sr", 0.3589, 0.1065, 0.0815], ["Al", 0.9404, 0.2887, 0.6919], ["Al", 0.9677, 0.4339, 0.073], ["O", 0.3273, 0.1135, 0.8904], ["O", 0.5335, 0.0831, 0.2181], ["O", 0.904, 0.8112, 0.7167], ["O", 0.8912, 0.0917, 0.9964], ["Al", 0.8348, 0.3127, 0.2409], ["N", 0.4699, 0.7157, 0.8018], ["N", 0.3972, 0.3886, 0.1828], ["Sr", 0.2938, 0.256, 0.7458], ["Al", 0.8823, 0.7293, 0.8284], ["Sr", 0.496, 0.8182, 0.4812], ["Sr", 0.7654, 0.4556, 0.7456], ["O", 0.8566, 0.2339, 0.3636], ["Al", 0.8236, 0.5597, 0.239], ["Al", 0.9783, 0.2102, 0.435], ["O", 0.6194, 0.9803, 0.4557], ["Sr", 0.489, 0.9019, 0.1893], ["O", 0.7835, 0.9757, 0.2183], ["N", 0.1364, 0.8315, 0.5089], ["Sr", 0.2491, 0.9991, 0.7556], ["O", 0.0683, 0.2714, 0.7593], ["O", 0.1978, 0.1265, 0.6237], ["O", 0.6712, 0.7448, 0.5305], ["O", 0.567, 0.4487, 0.7344], ["Sr", 0.5977, 0.3542, 0.2137], ["Sr", 0.0503, 0.4758, 0.8401], ["O", 0.537, 0.9418, 0.0008], ["Sr", 0.2991, 0.4674, 0.0262], ["O", 0.2915, 0.3778, 0.5867], ["N", 0.7657, 0.4375, 0.2882], ["Sr", 0.0882, 0.6525, 0.0521], ["O", 0.0433, 0.1013, 0.3758], ["Sr", 0.0068, 0.9725, 0.5311], ["Sr", 0.8727, 0.8212, 0.1302], ["N", 0.0678, 0.8346, 0.1699], ["Sr", 0.6983, 0.1113, 0.3306], ["Sr", 0.7787, 0.5965, 0.9952], ["O", 0.8826, 0.8467, 0.4697], ["O", 0.526, 0.7188, 0.2878], ["Sr", 0.9403, 0.0927, 0.1832], ["O", 0.4905, 0.2157, 0.7059], ["Al", 0.0729, 0.1427, 0.6864], ["Al", 0.2666, 0.8878, 0.5043], ["O", 0.8287, 0.2687, 0.7724], ["Sr", 0.0615, 0.1753, 0.9349], ["N", 0.9325, 0.5638, 0.1463], ["Sr", 0.5119, 0.3309, 0.8637], ["O", 0.2893, 0.6492, 0.1014], ["O", 0.1821, 0.5942, 0.6792], ["N", 0.5945, 0.6833, 0.0522], ["O", 0.8347, 0.8013, 0.941], ["Sr", 0.6358, 0.8068, 0.8985], ["O", 0.3364, 0.4031, 0.8569], ["O", 0.0546, 0.3318, 0.4161], ["Sr", 0.0225, 0.7486, 0.3738], ["O", 0.9704, 0.5716, 0.4439], ["O", 0.2117, 0.61, 0.3447], ["O", 0.7359, 0.2314, 0.1745], ["N", 0.3455, 0.8496, 0.621], ["Sr", 0.8766, 0.9774, 0.844], ["O", 0.9421, 0.4256, 0.6617], ["N", 0.2938, 0.1879, 0.3004], ["Al", 0.3659, 0.7926, 0.7493], ["O", 0.6297, 0.1884, 0.9184], ["O", 0.2637, 0.8254, 0.8435], ["Sr", 0.6329, 0.5853, 0.4201], ["O", 0.7732, 0.6436, 0.7979], ["Sr", 0.806, 0.2614, 0.976], ["N", 0.1096, 0.4412, 0.0339], ["Sr", 0.2136, 0.2359, 0.4732], ["O", 0.3149, 0.9197, 0.118], ["Sr", 0.5963, 0.6289, 0.6748], ["Sr", 0.2776, 0.6502, 0.5174], ["O", 0.6878, 0.9833, 0.7688]]}, "structure_after_r2scan": {"lattice_angstrom": [[12.75, -0.035, -0.666], [-0.035, 12.574, 0.302], [-0.666, 0.302, 12.178]], "sites_fractional": [["N", 0.9545, 0.1833, 0.5948], ["O", 0.463, 0.5825, 0.456], ["Al", 0.6142, 0.713, 0.1396], ["O", 0.6802, 0.4583, 0.5454], ["O", 0.542, 0.26, 0.3727], ["Sr", 0.4099, 0.8075, 0.0196], ["O", 0.871, 0.4391, 0.9432], ["Sr", 0.742, 0.8917, 0.5855], ["N", 0.0696, 0.049, 0.8209], ["Sr", 0.1899, 0.0198, 0.2991], ["N", 0.336, 0.8882, 0.3992], ["Sr", 0.1014, 0.4628, 0.5604], ["O", 0.151, 0.1294, 0.1052], ["Sr", 0.1289, 0.7476, 0.7433], ["Sr", 0.8242, 0.3973, 0.4622], ["Sr", 0.7211, 0.8424, 0.3351], ["Sr", 0.5046, 0.3627, 0.5287], ["Sr", 0.4602, 0.0687, 0.5078], ["Sr", 0.258, 0.7848, 0.2385], ["O", 0.0056, 0.6711, 0.8705], ["Sr", 0.3301, 0.5289, 0.3108], ["Sr", 0.041, 0.4807, 0.3003], ["Sr", 0.4693, 0.5676, 0.8672], ["Sr", 0.8618, 0.6705, 0.56], ["Sr", 0.5107, 0.045, 0.7936], ["Al", 0.418, 0.2322, 0.2907], ["N", 0.7412, 0.6852, 0.2143], ["Sr", 0.7073, 0.1637, 0.704], ["Sr", 0.15, 0.2838, 0.1998], ["N", 0.9406, 0.3099, 0.1552], ["Sr", 0.1186, 0.9585, 0.0306], ["Sr", 0.6363, 0.0633, 0.0639], ["Sr", 0.3399, 0.1353, 0.056], ["Al", 0.9419, 0.2948, 0.6886], ["Al", 0.9589, 0.4352, 0.0701], ["O", 0.3672, 0.1495, 0.8624], ["O", 0.501, 0.1461, 0.1844], ["O", 0.9123, 0.8248, 0.7078], ["O", 0.9028, 0.0744, 0.0088], ["Al", 0.8213, 0.3168, 0.228], ["N", 0.4595, 0.6991, 0.6983], ["N", 0.3698, 0.3558, 0.212], ["Sr", 0.2675, 0.3061, 0.7641], ["Al", 0.8865, 0.7338, 0.8179], ["Sr", 0.4908, 0.7852, 0.4902], ["Sr", 0.7758, 0.4479, 0.7579], ["O", 0.8527, 0.2307, 0.3598], ["Al", 0.8286, 0.5681, 0.2472], ["Al", 0.9777, 0.2062, 0.4447], ["O", 0.6065, 0.9703, 0.4336], ["Sr", 0.4562, 0.9642, 0.2628], ["O", 0.7636, 0.9842, 0.2111], ["N", 0.1523, 0.8372, 0.5565], ["Sr", 0.256, 0.0097, 0.7772], ["O", 0.0716, 0.2863, 0.7637], ["O", 0.1916, 0.1486, 0.6495], ["O", 0.68, 0.7225, 0.5044], ["O", 0.5967, 0.4606, 0.7921], ["Sr", 0.575, 0.3466, 0.1782], ["Sr", 0.0436, 0.4864, 0.8381], ["O", 0.5386, 0.93, 0.9527], ["Sr", 0.2931, 0.4665, 0.0475], ["O", 0.304, 0.3899, 0.5814], ["N", 0.7517, 0.4391, 0.2632], ["Sr", 0.0798, 0.6529, 0.0671], ["O", 0.044, 0.1003, 0.391], ["Sr", 0.007, 0.9599, 0.5516], ["Sr", 0.8706, 0.8366, 0.126], ["N", 0.0679, 0.8358, 0.1889], ["Sr", 0.6761, 0.1306, 0.3304], ["Sr", 0.7709, 0.5944, 0.9961], ["O", 0.8882, 0.8373, 0.4583], ["O", 0.5347, 0.791, 0.2142], ["Sr", 0.9189, 0.0981, 0.2061], ["O", 0.5267, 0.2024, 0.6474], ["Al", 0.072, 0.1487, 0.7068], ["Al", 0.2795, 0.8869, 0.5291], ["O", 0.8515, 0.2653, 0.7837], ["Sr", 0.0343, 0.2037, 0.9504], ["N", 0.9253, 0.5614, 0.1428], ["Sr", 0.5101, 0.2958, 0.8293], ["O", 0.28, 0.6363, 0.1339], ["O", 0.1634, 0.5655, 0.7084], ["N", 0.576, 0.6732, 0.0027], ["O", 0.8335, 0.7968, 0.9288], ["Sr", 0.6406, 0.8118, 0.8618], ["O", 0.3759, 0.4049, 0.8973], ["O", 0.0558, 0.3237, 0.4266], ["Sr", 0.0462, 0.7474, 0.3863], ["O", 0.9056, 0.5732, 0.3905], ["O", 0.1755, 0.5811, 0.4053], ["O", 0.7248, 0.2314, 0.1576], ["N", 0.3827, 0.9315, 0.6418], ["Sr", 0.8832, 0.9806, 0.8411], ["O", 0.9303, 0.4309, 0.6436], ["N", 0.3276, 0.1468, 0.3536], ["Al", 0.3836, 0.8097, 0.728], ["O", 0.6451, 0.1722, 0.8896], ["O", 0.302, 0.8118, 0.8346], ["Sr", 0.6311, 0.5753, 0.3766], ["O", 0.7851, 0.6473, 0.7615], ["Sr", 0.7998, 0.2532, 0.9779], ["N", 0.1012, 0.4385, 0.0429], ["Sr", 0.2272, 0.2351, 0.486], ["O", 0.307, 0.9393, 0.1146], ["Sr", 0.6083, 0.6, 0.6451], ["Sr", 0.3121, 0.588, 0.5842], ["O", 0.6962, 0.9756, 0.7407]]}, "run_times": ["r²SCAN and HSE06 on the channel's crystal in our DFT code (8 atoms): 8 s on 16 vCPUs (Intel Xeon).", "melt, quench and vibrations of the glass with PET-MAD, 6 runs (108 atoms): 1,659 to 2,059 s each on 4 vCPUs (AMD EPYC).", "r²SCAN relaxation of the glass in our DFT code, 5 runs (108 atoms): 147 to 1,600 s each on 16 vCPUs (AMD EPYC, Intel Xeon).", "levels of the glass in our DFT code, once with HSE06 and twice with dielectric-dependent PBE0, 5 runs (108 atoms): 513 to 756 s each on 16 vCPUs (Intel Xeon).", "r²SCAN relaxation of the glass in our DFT code, with no result: 1,129 s on 16 vCPUs (Intel Xeon).", "melt and quench of the insulator on the channel with PET-MAD, 10 runs (280 atoms): 734 to 1,917 s each on 16 vCPUs (AMD EPYC, Intel Xeon).", "r²SCAN relaxation of the stack in our DFT code, 10 runs (376 atoms): 388 to 1,860 s each on 16 vCPUs (Intel Xeon)."]}